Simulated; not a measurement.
{"formula": "Cu2ZnGeTe4", "space_group": "I-4", "property": "point defect", "of": {"defect": "Al on Ge's site"}, "method": {"name": "r²SCAN+rVV10 supercell at one k-point, searched from several starting structures in PBEsol, corrected for its size, and set against HSE06's band edges", "program": "VASP 6.6.1, with our DFT code for the band edges and the permittivity, and pydefect 0.10.1 for the correction", "known_error": "Twenty-four acceptors' levels were 0.26 eV from measured ones on average, and mostly too deep; formation energies were 0.5 eV off for Schottky and Frenkel pairs, nearly all in halides, and a like calculation of neutral oxygen vacancies was 0.8 eV off; those tests had no host whose gap r²SCAN closes."}, "notes": ["The remaining notes are on the crystal's structure and ground state.", "r²SCAN+rVV10 puts Cu's and Ag's filled d levels too high, so such a compound's gap is typically 0.6 to 1.1 eV too narrow, and can close."], "caution": "Some of these results are doubtful; see the notes after them.", "values": {"host_band_gap_eV": 0.55, "stable_charges": [0, -1], "transition_levels": [{"charges": "0/-1", "above_valence_band_eV": 0.02, "below_conduction_band_eV": 0.53, "kind": "shallow acceptor"}], "formation_energy_with_fermi_level_at_valence_band_top_eV": {"0": 0.33, "-1": 0.35}, "formation_energy_with_fermi_level_in_mid_gap_eV": 0.08, "growth_for_these_energies": {"favours_the_defect": "most", "chemical_potentials_from_elements_at_0_K_eV": {"Al": -1.19, "Ge": 0.0}, "in_equilibrium_with": ["the phases into which the crystal would decompose, in its place", "elemental Ge", "solid ZnTe from the Materials Project", "solid Cu₃GeTe₄ (structure by analogy)", "solid ZnAl₂Te₄ from the Materials Project"]}}, "structure": {"cell": {"a": 5.991, "c": 11.923}, "sites": [["Cu", "2a", 0, 0, 0], ["Cu", "2c", 0, 0.5, 0.25], ["Zn", "2b", 0, 0, 0.5], ["Ge", "2d", 0, 0.5, 0.75], ["Te", "8g", 0.239, 0.2491, 0.1236]], "relaxed_in": "r²SCAN+rVV10", "starting_structure": "a calculated one from the Materials Project"}, "ground_state": {"method": "r²SCAN+rVV10", "program": "our DFT code", "energy_above_hull_meV_per_atom": 11, "magnetic_order": "none"}, "notes_on_the_results": {"notes": ["Charges from +1 to −1 were calculated, in a supercell of 48 atoms whose images lie 11.2 Å apart. There, at one mean-value k-point, away from Γ, VASP relaxed six defect structures with PBEsol, and then, with r²SCAN+rVV10, the best at each charge that the defect held. A relaxation stops, often at its first step in the second functional, once it is predicted to gain under 4 meV more in the first or 8 meV in the second, and that gain is counted. One that runs out of steps may have up to 50 meV left. The size correction (after Kumagai and Oba) uses a static permittivity of 14.5 to 14.8 by axis, from our DFT code's perturbation theory with r²SCAN. That functional gives this crystal a direct gap of only 0.22 eV, so the permittivity is a rough one, from a coarse k-mesh that avoids the points of high symmetry.", "Aligned by the mean electrostatic potential, HSE06's valence-band top lies 0.38 eV below r²SCAN+rVV10's, and its conduction-band bottom 0.12 eV above r²SCAN+rVV10's, whose gap is 0.05 eV with the supercell's settings. Since its bands meet or nearly do, r²SCAN+rVV10's edges needn't be the same states as HSE06's, so whatever rests on them is rough. Spin–orbit coupling is left out, and may narrow that gap by up to a few tenths of an eV. Unless it is said below, a deep level stays put while those edges move, so its depth changes by that edge's shift.", "The level (0/−1) is shallow: no deeper state of its hole was found by a search that began in PBEsol, and a hydrogen-like model with a calculated band mass of 0.33 free-electron masses binds it by roughly 0.021 eV.", "At a charge of −1, it has 4 Te at 2.61 Å, where Ge had 4 Te at 2.64 Å.", "These energies put the crystal 11 meV per atom above its competing phases of other formulas, which is within the functional's error, so it is taken as level with them, which narrows the chemical potentials' range or fixes them.", "With the Fermi level less than 0.19 eV below the conduction-band bottom its energy is below zero, so it would form until it had pushed the Fermi level back.", "With so narrow a gap in r²SCAN the bands are far from parabolic, so the band mass is rough, and so is a shallow level's depth. Only the nearest neighbours are listed, so longer bonds may be left out."]}, "run_times": {"this_property": ["Our DFT code, r²SCAN single point, 2 runs (8 atoms): 10 s (4×4×4 k-mesh) and 24 s (432 k-points) on 4 vCPUs (AMD EPYC).", "Our DFT code, r²SCAN single point with band energies (8 atoms, 200 k-points, bands at 162 k-points): 18 s on 16 vCPUs (AMD EPYC).", "Our DFT code, r²SCAN single point with band energies, 3 runs (8 atoms): from 11 s (5×5×5 k-mesh, bands at 4 k-points) to 15 s (200 k-points, bands at 3 k-points) on 4 vCPUs (AMD EPYC), summing to 41 s.", "Our DFT code, HSE06 single point with band energies, 2 runs (8 atoms, 75 k-points, bands at 3 k-points): 68 to 72 s each on 16 vCPUs (AMD EPYC).", "Our DFT code, HSE06 single point (8 atoms, 75 k-points): 43 s on 16 vCPUs (AMD EPYC).", "Our DFT code, r²SCAN DFPT permittivity and Born charges with their ground state (8 atoms, 4×4×4 k-mesh): 3.2 min on 16 vCPUs (AMD EPYC).", "Our DFT code, r²SCAN DFPT Γ-point phonons with their ground state (8 atoms, 4×4×4 k-mesh): 11 min on 16 vCPUs (AMD EPYC).", "pydefect, finite-size charge corrections, 5 runs: 2 to 3 s each on 4 vCPUs (AMD EPYC), summing to 11 s.", "Its runs, timed or not, include those on the perfect crystal, and any on an element, but not those behind its hull of competing phases."]}}